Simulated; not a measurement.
{"formula": "Mg4InSn5", "space_group": "P4/mmm", "property": "Mössbauer parameters", "of": {"nucleus": "119Sn"}, "method": {"name": "r²SCAN", "program": "dft", "known_error": "In our tests its isomer shifts missed 27 measured ones by 0.12 mm/s on average, and its splittings were typically a quarter off, and too large for tin(II)."}, "notes": ["The parameters are for atoms at rest. Velocities are for the γ ray of 23.87 keV. The splitting has the sign of eQVzz, for the excited level's tabulated quadrupole moment Q of −132 mb (Stone, IAEA, INDC(NDS)-0833, 2021). A site's number counts its element's sites in the structure's order.", "The isomer shift is against CaSnO₃ or SnO₂, from the density at the nucleus by a straight line that is fitted to the measured shifts of 27 sites. How well it ranks similar crystals hasn't been tested.", "Spin–orbit coupling is left out, which can move the gradients at and beside In and Sn. In our tests it moved some heavy elements' by next to nothing, and Bi's in Bi₂Se₃ by over half.", "The remaining notes are on the crystal's structure and ground state.", "r²SCAN puts grey tin, the reference for Sn, about 0.1 eV per atom too far below white tin, the metal (against the real difference in Mehl et al., arXiv:2010.07168). So a metal's formation energy can be about 0.1 eV too high for each Sn atom, as our fit to measured intermetallics also finds, with a wide scatter. That changes its energy above the hull only where elemental Sn is a competing phase."], "values": {"sites": {"Sn1": {"isomer_shift_mm_per_s": 2.45, "quadrupole_splitting_mm_per_s": 0.93, "Vzz_1e21_V_per_m2": -11.2, "asymmetry": 0, "Vzz_axis": "along c"}, "Sn2": {"isomer_shift_mm_per_s": 2.67, "quadrupole_splitting_mm_per_s": 0.5, "Vzz_1e21_V_per_m2": -6.0, "asymmetry": 0, "Vzz_axis": "along c"}, "Sn3": {"isomer_shift_mm_per_s": 2.46, "quadrupole_splitting_mm_per_s": 0.84, "Vzz_1e21_V_per_m2": -10.2, "asymmetry": 0, "Vzz_axis": "along c"}}, "mean_isomer_shift_mm_per_s": 2.54}, "structure": {"cell": {"a": 3.289, "c": 22.469}, "sites": [["Mg", "2g", 0, 0, 0.2113], ["Mg", "2g", 0, 0, 0.4041], ["In", "1a", 0, 0, 0], ["Sn", "1d", 0.5, 0.5, 0.5], ["Sn", "2h", 0.5, 0.5, 0.1158], ["Sn", "2h", 0.5, 0.5, 0.3077]], "relaxed_in": "r²SCAN", "starting_structure": "a calculated one from the Alexandria database"}, "ground_state": {"method": "r²SCAN", "program": "dft", "energy_above_hull_meV_per_atom": 119, "magnetic_order": "none"}, "notes_on_the_results": {"notes": ["By Löwdin's projections, Sn1's valence shell holds 1.75 s and 3.33 p electrons, of which the p orbital along the axis of Vzz holds 1.34 electrons, and the two across it 0.99 each on average; Sn2's valence shell holds 1.69 s and 2.81 p electrons, of which the p orbital along the axis of Vzz holds 1.05 electrons, and the two across it 0.88 each on average; Sn3's valence shell holds 1.75 s and 3.32 p electrons, of which the p orbital along the axis of Vzz holds 1.33 electrons, and the two across it 0.99 each on average. These counts move charge from anions to cations, so they compare only between sites with like neighbours, and to about 0.03 electron. In our tests such counts followed large changes of a gradient, but not always those of about 10%. In a few test crystals an s electron was worth about +3.6 mm/s of shift, and a p electron −0.4."]}, "run_times": {"this_property": ["r²SCAN single point with electric field gradients, 2 runs (10 atoms): 14 s (784 k-points) and 15 s (1,764 k-points) on 16 vCPUs (AMD EPYC).", "r²SCAN single point (10 atoms, 484 k-points): 27 s on 4 vCPUs (AMD EPYC).", "Together these used 9.5 vCPU-minutes."]}}